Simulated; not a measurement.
{"formula": "GaVO4", "space_group": "Cmcm", "property": "point defect", "of": {"defect": "interstitial Ga"}, "method": {"name": "HSE06 supercell at one k-point, with the atoms held where r²SCAN left them after a search in PBEsol, and corrected for its size", "program": "VASP 6.6.1, with our DFT code for the band gap and the permittivities, and pydefect 0.10.1 for the correction", "known_error": "This sort of defect wasn't checked systematically, but donors' levels deeper than 0.1 eV were 0.3 eV from measured ones on average, and anion vacancies' 0.5 eV."}, "notes": ["Charges from +3 to −3 were calculated, in a supercell of 96 atoms whose images lie 11.2 Å apart. There, at one mean-value k-point, away from Γ, VASP relaxed 28 defect structures with PBEsol, and then, with r²SCAN, the best at each charge that the defect held. A relaxation stops, often at its first step in the second functional, once it is predicted to gain under 4 meV more in the first or 8 meV in the second, and that gain is counted. One that runs out of steps may have up to 50 meV left. The size correction (after Kumagai and Oba) uses a static permittivity of 8.9 to 12.8 by axis.", "VASP then ran HSE06 on six of the defect's structures and on the perfect cell, with the atoms held. Those are the states that were stable in r²SCAN or might become so, and the hybrid hasn't tested any other charge. The valence-band top is the perfect cell's highest level, moved by r²SCAN's step from its k-point to the true top, and the gap of 4.8 eV is HSE06's by our DFT code.", "Each charge's spin was chosen in PBEsol, at a k-point that splits degenerate levels, so a higher one may be the true one. Only its likeliest places were calculated, so a lower one may have been missed. Only the nearest neighbours are listed, so longer bonds may be left out.", "The remaining notes are on the crystal's structure and ground state.", "In our tests on thirteen oxides of pentavalent V, the gap in r²SCAN was from 13% narrower than the measured one to 30% wider, and more often wider."], "caution": "Some of these results are doubtful; see the notes after them.", "structure": {"cell": {"a": 5.576, "b": 8.194, "c": 6.017}, "sites": [["Ga", "4a", 0, 0, 0], ["V", "4c", 0, 0.3579, 0.25], ["O", "8f", 0, 0.238, 0.0297], ["O", "8g", 0.2338, 0.9794, 0.25]], "relaxed_in": "r²SCAN", "starting_structure": "a calculated one from the Alexandria database"}, "values": {"host_band_gap_eV": 4.76, "stable_charges": [3, 2, 1, 0, -1], "further_charges_may_be_stable": true, "transition_levels": [{"charges": "+3/+2", "above_valence_band_eV": 1.16, "below_conduction_band_eV": 3.61}, {"charges": "+2/+1", "above_valence_band_eV": 2.85, "below_conduction_band_eV": 1.91}, {"charges": "+1/0", "above_valence_band_eV": 3.87, "below_conduction_band_eV": 0.9}, {"charges": "0/-1", "above_valence_band_eV": 4.12, "below_conduction_band_eV": 0.65}]}, "ground_state": {"method": "r²SCAN", "program": "our DFT code", "energy_above_hull_meV_per_atom": 0, "magnetic_order": "none"}, "notes_on_the_results": {"notes": ["A charge of −2 isn't counted, since its last carriers may belong to the host, and stay near the defect only in so small a cell. But it may be a real state of the defect.", "As the Fermi level rises through the gap, the defect's charge seems to go from +3 to +2, then +1, then 0, then −1, then −2. (+3/+2) lies 1.16 eV above the valence-band top and 3.61 eV below the conduction-band bottom. (+2/+1) lies 2.85 eV above the valence-band top and 1.91 eV below the conduction-band bottom. (+1/0) lies 3.87 eV above the valence-band top and 0.90 eV below the conduction-band bottom. (0/−1) lies 4.12 eV above the valence-band top and 0.65 eV below the conduction-band bottom. (−1/−2) isn't settled, and came out 4.55 eV above the valence-band top and 0.21 eV below the conduction-band bottom.", "Counting from the valence-band top, the study from r²SCAN's energies, in the same gap, has (+3/+2) at 1.53 eV; (+2/+1) at 3.04 eV; (+1/0) at 3.77 eV.", "At a charge of +3, it has 4 O at 1.80 to 1.92 Å, and one V atom has moved 1.3 Å away from it. At a charge of +2, with one unpaired electron and 86% of the atoms' spin on one V, it has 6 O at 1.87 to 2.12 Å, and one V atom has moved 1.5 Å away from it. At a charge of +1, with two unpaired electrons and 86% of the atoms' spin on one V, it has 6 O at 1.87 to 2.18 Å, and one V atom has moved 1.7 Å away from it. At a charge of 0, with one unpaired electron and 87% of the atoms' spin on two V, it has 6 O at 1.88 to 2.19 Å, and one V atom has moved 1.7 Å away from it. At a charge of −1, with two unpaired electrons and 91% of the atoms' spin on four V, it has 5 O at 1.85 to 2.15 Å.", "At a charge of 0, HSE06 leaves a force of 2.5 eV/Å, net of any in the perfect cell, on an atom, so that state might gain up to some tenths of an eV by relaxing.", "That near the conduction-band bottom, and at so high a charge, (−1/−2) may not lie in the gap at all, given the error of the correction for the cell's size.", "In the study in r²SCAN, the last electron at a charge of −1 is bound hardly more deeply, if at all, than one that traps itself in the perfect crystal, which gains 0.61 eV with its self-interaction avoided. So it may belong or pass to the host, and that charge may not be stable. In such a compound of V, HSE06's gap may be too wide as well as too narrow, and the levels' depths err with it."]}, "run_times": {"this_property": ["Our DFT code, r²SCAN single point (12 atoms, 60 k-points): 12 s on 4 vCPUs (Intel Xeon).", "Our DFT code, HSE06 single point with band energies (12 atoms, 45 k-points, bands at 3 k-points): 28 s on 16 vCPUs (AMD EPYC).", "Our DFT code, r²SCAN single point with band energies (12 atoms, 180 k-points, bands at 4 k-points): 15 s on 4 vCPUs (Intel Xeon).", "Our DFT code, r²SCAN DFPT Γ-point phonons, permittivity and Born charges with their ground state (12 atoms, 60 k-points, further k-points of its own for the field's response): 12 s on 16 vCPUs (AMD EPYC).", "pydefect, finite-size charge corrections, 35 runs: 2 to 4 s each on 4 vCPUs, summing to 1.7 min.", "Its runs, timed or not, include those on the perfect crystal, and the semilocal search for the defect's structures."]}}